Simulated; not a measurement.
{"formula": "Co3InSnS2", "space_group": "R-3m", "property": "relaxed structure and formation energy", "method": {"name": "r²SCAN", "program": "dft", "known_error": "On compounds other than oxides and halides in our tests, it missed measured formation enthalpies by 0.06 eV per atom and volumes by 1.6% on average. Its competing phases and elements may have used any of our builds. Put on one zero, their energies agreed within 0.13 meV per atom in nine of ten, but about one magnetic run in fifty ended in another state."}, "notes": ["A learned potential took the relaxation's first steps, and DFT finished it. No distortion of lower symmetry was looked for, except any that an order of spins or orbitals brings, so the crystal may be unstable against one.", "The values with spin–orbit coupling rest on a further run, with no atom moved. All the others leave it out.", "The hull is built from a list of measured and predicted phases of these elements, in the same method. Most of those were relaxed by a learned potential and then loosely by DFT, which in a few left the potential's cell as it was.", "In our tests the cohesive energies of 22 transition metals missed by 0.4 eV per atom on average, and a compound carries its elements' errors in proportion.", "Our list of phases has no other structure of this formula, so none was compared.", "r²SCAN puts the magnetic metals Cr, Fe and Co too low in energy beside many of their compounds, so this crystal's energy above the hull may be too high."], "caution": "Some of these results are doubtful; see the notes after them.", "values": {"formation_energy_eV_per_atom": -0.329, "energy_above_hull_meV_per_atom": 34, "cohesive_energy_eV_per_atom": 4.01, "band_gap_eV": 0.25, "gap_is_direct": false, "least_direct_gap_eV": 0.61, "density_g_per_cm3": 7.32, "volume_Å3_per_atom": 15.39, "magnetic_order": "none", "formation_energy_with_spin_orbit_eV_per_atom": -0.328, "band_gap_with_spin_orbit_eV": 0.25, "least_direct_gap_with_spin_orbit_eV": 0.48, "dimensions_of_bonding": 3, "is_polar": false, "nearest_neighbours_Å": {"Co–S": 2.15, "Co–Sn": 2.63, "Co–In": 2.72}, "neighbours": {"Co": "2 S at 2.15 Å (180° apart), 4 Co at 2.63 Å, 2 Sn at 2.63 Å and 2 In at 2.72 Å", "In": "6 Co at 2.72 Å and 6 S at 3.12 Å", "Sn": "6 Co at 2.63 Å and 2 S at 2.99 Å [6 more S at 3.39 Å]", "S": "3 Co at 2.15 Å, 1 Sn at 2.99 Å and 3 In at 3.12 Å"}, "shortest_distances_of_other_pairs_Å": {"In–Sn": 3.78}, "lowest_mixture_of_other_formulas": [{"formula": "In4SnS4", "space_group": "Pa-3", "share_of_atoms": 0.321, "formation_energy_eV_per_atom": -0.658, "structure_is_from": "the Materials Project"}, {"formula": "Co", "share_of_atoms": 0.321}, {"formula": "Co2Sn3S3", "space_group": "R-3", "share_of_atoms": 0.286, "formation_energy_eV_per_atom": -0.401, "structure_is_from": "Alexandria"}, {"formula": "CoS", "space_group": "F-43m", "share_of_atoms": 0.071, "formation_energy_eV_per_atom": -0.51, "structure_is_from": "our own calculations"}], "energy_above_that_mixture_meV_per_atom": 34}, "structure": {"cell": {"a": 5.252, "c": 13.528}, "sites": [["Co", "9d", 0.5, 0, 0.5], ["In", "3a", 0, 0, 0], ["Sn", "3b", 0, 0, 0.5], ["S", "6c", 0, 0, 0.279]], "relaxed_in": "r²SCAN", "before_relaxation": {"source": "a calculated one from the Materials Project", "space_group": "R-3m", "cell": {"a": 5.311, "c": 13.662}, "sites": [["Co", "9d", 0.5, 0, 0.5], ["In", "3a", 0, 0, 0], ["Sn", "3b", 0, 0, 0.5], ["S", "6c", 0, 0, 0.2786]]}}, "notes_on_the_results": {"notes": ["With a gap as narrow as this crystal's, r²SCAN can put the wrong valley lowest, as it does in Ge.", "Through its 6 S, In shares edges with 6 In. That count leaves out Co and Sn.", "The formation energy is relative to ferromagnetic fcc Co (lower in r²SCAN than its usual form), tetragonal In, grey Sn and orthorhombic S₈.", "The relaxed crystal is itself among the listed phases, one from the Materials Project, and the Materials Project or the COD lists a sample in its space group.", "No moments survive from a start with parallel spins. The first, coarse run had moments, which died in the relaxation.", "The band gap is indirect, from the zone-boundary point k = (0.5, 0, 0.5) to the zone-boundary point k = (0, 0.5, 1). The least direct gap lies at the zone-boundary point k = (0, 0, 1.5). Here k is in the reciprocal axes of the conventional cell.", "In r²SCAN, a gap as narrow as this crystal's is often half the real one, or less."]}, "run_times": {"relaxation_and_ground_state": ["r²SCAN single point, 6 runs (7 atoms): from 6 s (5×5×5 k-mesh, light settings) to 10 s (8×8×8 k-mesh) on 4 vCPUs, summing to 48 s.", "r²SCAN relaxation, 2 runs (7 atoms, 7×7×7 k-mesh, spin-polarised, 5 steps): 7 to 11 s each on 16 vCPUs (AMD EPYC).", "r²SCAN single point with band energies, 2 runs (7 atoms, 6×6×6 k-mesh): 8 s (bands at 13 k-points) and 13 s (bands at 118 k-points) on 4 vCPUs (AMD EPYC).", "r²SCAN+SOC single point with band energies (7 atoms, 5×5×5 k-mesh, bands at 10 k-points): 14 s on 4 vCPUs (AMD EPYC).", "Together these used 10 vCPU-minutes."]}}